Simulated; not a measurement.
{"formula": "Mn3GeCl8", "space_group": "R-3m", "property": "refractive index and optical absorption", "method": {"name": "r²SCAN+U+rVV10 by independent particles, moved to HSE06's gap, without excitons, local fields, phonons or spin–orbit coupling", "program": "dft", "known_error": "We have no test on magnets, and in our tests on 54 other crystals with direct gaps over 1.2 eV, it missed the refractive index measured below the gap by 3% on average."}, "notes": ["In a magnet one shift for all transitions is crude, and those within an ion's own shell, which colour many such crystals, are missing. Local fields would lower the index and the absorption most for light polarised perpendicular to its layers. In our tests on four layered semiconductors, that index less the one within the layers was 0.2 to 0.6 too high, so a large birefringence may be half the real one, and a small one many times too small or of the wrong sign.", "The onsets share the error of HSE06's gap. We have no test on such salts of divalent manganese, and in our tests on ten ionic halides without moments, to which it gave 4 to 6 eV, HSE06 was 1.1 to 2.6 eV narrower than the measured band gap.", "The remaining notes are on the crystal's structure and ground state.", "In our tests on five chlorides and bromides, the gap in r²SCAN with a U was up to 1.5 eV too narrow.", "r²SCAN+U+rVV10 can choose the wrong magnetic order, or give one to a crystal that really has none."], "values": {"refractive_index_at_long_wavelengths": 1.93, "electronic_permittivity": 3.73, "refractive_index_at_589_nm": 1.98, "refractive_index_at_589_nm_by_polarisation": {"across c": 2.01, "along c": 1.92}, "birefringence_at_long_wavelengths": 0.078, "birefringence_at_589_nm": 0.087, "abbe_number": 26, "onset_of_direct_absorption_at_1_per_μm_eV": 4.63, "onset_above_band_gap_eV": 0.29, "onset_of_direct_absorption_at_10_per_μm_eV": 4.79, "direct_absorption_at_589_nm_per_μm": 0, "efficiency_of_an_ideal_solar_cell_0.5_μm_thick_by_direct_absorption_percent": 0.0}, "structure": {"cell": {"a": 7.492, "c": 17.425}, "sites": [["Mn", "9d", 0.5, 0, 0.5], ["Ge", "3b", 0, 0, 0.5], ["Cl", "6c", 0, 0, 0.2461], ["Cl", "18h", 0.1603, 0.8397, 0.0859]], "relaxed_in": "r²SCAN+U+rVV10 (U = 1.7 eV on Mn)", "starting_structure": "a calculated one from the Alexandria database"}, "ground_state": {"method": "r²SCAN+U+rVV10", "program": "dft", "energy_above_hull_meV_per_atom": 26, "magnetic_order": "antiferromagnetic"}, "notes_on_the_results": {"notes": ["Every transition is moved up by 0.68 eV, which makes the least direct gap 4.48 eV, as in HSE06. The band gap in HSE06 is 4.34 eV, and without phonons nothing is absorbed between the two.", "The transition across r²SCAN+U+rVV10's least direct gap is forbidden or nearly so: its Kane energy 2|p|²/m is under 0.01 eV. The first transition at that point whose mean Kane energy is 1 eV or more lies 0.31 eV higher.", "The polarisations' onsets lie close together: their spread, from where one reaches 1 per μm to where all do, is 0.02 eV.", "Up to 11 eV, the mean ε₂, smoothed by 0.1 eV, has peaks of 3.5 at 5.4 eV, 5.7 at 7.4 eV and 4.4 at 8.7 eV.", "The remaining notes are on the crystal's structure and ground state.", "The crystal's relaxation began in space group C2/m with 12 atoms in the primitive cell, and ended within 0.03 Å of the higher symmetry of space group R-3m."]}, "run_times": {"this_property": ["HSE06 single point with band energies (24 atoms, 15 k-points, bands at 7 k-points, spin-polarised): 86 s on 16 vCPUs (AMD EPYC).", "r²SCAN+U+rVV10 single point with independent-particle optics (24 atoms, 72 k-points, 36-point k-mesh for the optics, 249 bands, k·p interpolation between the k-points, spin-polarised): 2.0 min on 16 vCPUs (AMD EPYC).", "r²SCAN+U+rVV10 single point with independent-particle optics (24 atoms, 72 k-points, 1 k-point for the optics, 83 empty bands, spin-polarised): 53 s on 16 vCPUs (AMD EPYC).", "Together these used 69 vCPU-minutes."]}}